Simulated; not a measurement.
{"formula": "SrPbO3", "space_group": "Pnma", "property": "the gap and the moments in a hybrid functional", "method": {"name": "a hybrid functional, starting from the crystal as relaxed in r²SCAN", "program": "dft", "settings": {"hybrid": "PBE0"}, "run_in": "PBE0", "as_run": ["The DFT code calculated the crystal as relaxed in r²SCAN, with no atom moved, in PBE0, which has 25% exact exchange at every range, with the rest of exchange and correlation from PBE."], "in_general": "Bands and any moments are made self-consistent in the hybrid from the ground state's magnetic order, with atoms held and without spin–orbit coupling. The less a crystal screens, the more exact exchange it needs. In our tests against 125 nonmagnetic solids' measured gaps, HSE06 was mostly nearer where PBE0 gave under 5 eV, which averaged 0.5 too wide. PBE0 was nearer above. Beyond 6.5 eV both fell short. The DFT code gives the levels and the moments, and our own scripts find the band edges among them."}, "notes": ["The DFT code calculated the crystal as relaxed in r²SCAN, with no atom moved, in PBE0, which has 25% exact exchange at every range, with the rest of exchange and correlation from PBE."], "structure": {"cell": {"a": 6.013, "b": 8.355, "c": 5.876}, "sites": [["Sr", "4c", 0.0491, 0.25, 0.4875], ["Pb", "4a", 0, 0, 0], ["O", "4c", 0.4639, 0.25, 0.597], ["O", "8d", 0.2045, 0.5511, 0.7016]], "relaxed_in": "r²SCAN", "starting_structure": "a measured one from the Crystallography Open Database"}, "values": {"band_gap_by_PBE0_in_eV": 2.04}, "notes_on_the_results": {"notes": ["Band gap (PBE0): 2.04 eV, direct, at Γ. r²SCAN's own gap is 1.00 eV, and direct."]}, "run_times": {"this_calculation": ["PBE0 single point with band energies (20 atoms, 64 k-points, bands at 2 k-points): 58 s on 16 vCPUs (AMD EPYC)."]}}